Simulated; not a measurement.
{"formula": "SrRh6P4", "space_group": "P-6m2", "property": "Bader charges", "method": {"name": "r²SCAN, with Bader's analysis of the density", "program": "our DFT code", "known_error": "In our tests on over 100 crystals, our DFT code's and VASP's mean charges of an element differed by 0.01 e in the median, and by about 0.3 e at most, in perchlorates, where our DFT code's match a calculation with all the electrons."}, "notes": ["Sites are numbered by element in the order of the structure's list, and are given only where an element's atoms differ by 0.05 e or more.", "A Bader charge is not an oxidation state: in a salt it's usually smaller, and in an alloy it also counts how the atoms share the space.", "Our own script averages the atoms' charges, and gives any maximum of the density on a bond between two like atoms of a non-metal or metalloid to those atoms.", "Electrons between the atoms, as in an electride, count as an atom's unless the density has a maximum there."], "structure": {"cell": {"a": 7.013, "c": 3.722}, "sites": [["Sr", "1a", 0, 0, 0], ["Rh", "3j", 0.5336, 0.4664, 0], ["Rh", "3k", 0.2011, 0.7989, 0.5], ["P", "1c", "1/3", "2/3", 0], ["P", "3k", 0.8086, 0.1914, 0.5]], "relaxed_in": "r²SCAN", "starting_structure": "a calculated one from the Open Quantum Materials Database"}, "values": {"mean_charges_e": {"Sr": 1.34, "Rh": -0.09, "P": -0.2}, "charges_of_unlike_sites_e": {"Rh1": -0.01, "Rh2": -0.17, "P1": -0.04, "P2": -0.26}, "mean_basin_volumes_Å3": {"Sr": 15.0, "Rh": 14.8, "P": 13.7}}, "ground_state": {"method": "r²SCAN", "program": "our DFT code", "energy_above_hull_meV_per_atom": 102, "magnetic_order": "none"}, "run_times": {"this_property": ["Our DFT code, r²SCAN single point with Bader charges (11 atoms, 637 k-points): 47 s on 4 vCPUs (Intel Xeon)."]}}